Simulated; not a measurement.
{"formula": "MgPd2Si", "space_group": "Pnma", "property": "electric field gradients and quadrupole couplings", "method": {"name": "r²SCAN", "program": "our DFT code", "known_error": "In our tests on 74 crystals, 83 quadrupole couplings of various elements lay typically 10% from the measured ones, and within 25% four times in five, though small ones can be far off."}, "notes": ["The gradients are for atoms at rest. Vzz is the tensor's principal value of largest size. A coupling is the size of eQVzz/h, for the isotope's tabulated quadrupole moment Q (Stone, IAEA, INDC(NDS)-0833, 2021).", "The gradient at Pd is what is left of large parts that cancel. In our repeats of gradients over 0.3 × 10²¹ V/m² that passed our other checks, our DFT code's and VASP's sizes differed by over a quarter at 3 of 36 sites of Pd and 12 of 55 of Pt."], "caution": "Some of these results are doubtful; see the notes after them.", "structure": {"cell": {"a": 6.696, "b": 6.992, "c": 5.34}, "sites": [["Mg", "4c", -0.0003, 0.25, 0.093], ["Pd", "8d", 0.1726, 0.5488, 0.3562], ["Si", "4c", 0.1193, 0.25, 0.5857]], "relaxed_in": "r²SCAN", "starting_structure": "a calculated one from the Alexandria database"}, "values": {"sites": {"Mg": {"Vzz_1e21_V_per_m2": 0.69, "asymmetry": 0.88, "Vzz_axis": "at 72° to its shortest bond (to Si)", "isotope": "25Mg", "quadrupole_coupling_size_MHz": 3.32, "highest_NQR_line_MHz": 0.896}, "Pd": {"Vzz_1e21_V_per_m2": -4.86, "asymmetry": 0.8, "isotope": "105Pd", "quadrupole_coupling_size_MHz": 77.6, "highest_NQR_line_MHz": 21.2}, "Si": {"Vzz_1e21_V_per_m2": 1.83, "asymmetry": 0.67}}}, "ground_state": {"method": "r²SCAN", "program": "our DFT code", "energy_above_hull_meV_per_atom": 15, "magnetic_order": "none"}, "notes_on_the_results": {"notes": ["At Pd and Si, a coarser mesh of k-points may change the gradient by up to a quarter, or by 0.04 × 10²¹ V/m² where it is small.", "Where the asymmetry is near 1, Vzz's sign and axis say little.", "The remaining notes are on the crystal's structure and ground state.", "The crystal lies 15 meV per atom above another structure of this formula, one from OQMD in space group Cmcm."]}, "run_times": {"this_property": ["Our DFT code, r²SCAN single point with electric field gradients, 2 runs (16 atoms): 8 s (350 k-points) and 13 s (756 k-points) on 16 vCPUs (AMD EPYC)."]}}